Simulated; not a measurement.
{"formula": "HgSb4S8", "space_group": "C2/c", "property": "relaxed structure and ground state", "method": {"name": "BLYP", "program": "dft", "in_general": "The crystal is relaxed with density functional theory in a plane-wave PAW code, using BLYP, a GGA functional, with spin. DFT starts from a learned potential's guess (PET-MAD or PET-OMat) where that lies near the starting structure, and from the starting structure too where the guess goes far. A few collinear magnetic orders are tried wherever a moment survives, and the relaxation keeps the starting symmetry unless such an order lowers it. All this is at 0 K, for perfectly ordered crystals, without zero-point energy, spin–orbit coupling, a Hubbard U or long-range dispersion forces."}, "caution": "Some of these results are doubtful; see the notes after them.", "structure": {"cell": {"a": 25.294, "b": 4.733, "c": 31.362, "beta": 103.09}, "sites": [["Hg", "4a", 0, 0, 0], ["Hg", "4e", 0, 0.5376, 0.25], ["Sb", "8f", 0.0597, 0.1553, 0.8684], ["Sb", "8f", 0.0611, 0.3455, 0.1166], ["Sb", "8f", 0.2247, 0.3853, 0.0452], ["Sb", "8f", 0.2223, 0.2065, 0.7905], ["S", "8f", 0.0351, 0.0276, 0.6686], ["S", "8f", 0.0335, 0.4741, 0.4207], ["S", "8f", 0.0817, -0.0443, 0.5563], ["S", "8f", 0.0794, 0.5336, 0.3086], ["S", "8f", 0.1915, 0.4256, 0.2309], ["S", "8f", 0.1904, 0.0497, 0.9818], ["S", "8f", 0.2263, 0.0253, 0.6476], ["S", "8f", 0.2246, 0.4724, 0.8978]], "relaxed_in": "BLYP", "starting_structure": "a measured one from the Crystallography Open Database", "before_relaxation": {"space_group": "C2/c", "cell": {"a": 21.426, "b": 3.995, "c": 30.154, "beta": 104.26}, "sites": [["Hg", "4a", 0, 0, 0], ["Hg", "4e", 0, 0.4966, 0.25], ["Sb", "8f", 0.0747, 0.062, 0.8695], ["Sb", "8f", 0.0751, 0.4411, 0.1194], ["Sb", "8f", 0.2133, 0.435, 0.0423], ["Sb", "8f", 0.2137, 0.1015, 0.7917], ["S", "8f", 0.0394, 0.0128, 0.6727], ["S", "8f", 0.0387, 0.4879, 0.4226], ["S", "8f", 0.0936, 0.0013, 0.5595], ["S", "8f", 0.0937, 0.4915, 0.3101], ["S", "8f", 0.1814, 0.4673, 0.2278], ["S", "8f", 0.1817, 0.0138, 0.978], ["S", "8f", 0.2224, 0.0226, 0.6487], ["S", "8f", 0.2219, 0.4866, 0.8986]]}}, "values": {"volume_Å3_per_atom": 35.16, "density_g_per_cm3": 3.43, "formation_energy_eV_per_atom": -0.186, "band_gap_eV": 1.79, "least_direct_gap_eV": 1.94, "magnetic_order": "none"}, "measured": ["Measured at an unlisted temperature: a = 21.426 Å, b = 3.995 Å, c = 30.154 Å and β = 104.26° (Borisov et al., Crystallography Reports 55, 224, 2010; COD 9017849). The relaxed volume is 46.2% larger. In the measured cell, the relaxed fractional coordinates put every atom within 0.49 Å of its measured place."], "notes_on_the_results": {"notes": ["Relaxed HgSb₄S₈: space group C2/c, 52 atoms in the primitive cell, 35.16 Å³ per atom, 3.43 g/cm³", "Neighbours: Hg1 and Hg2 have 2 S at 2.40 Å (179 to 180° apart) [2 more S at 3.55 to 3.59 Å]. Sb1, Sb2, Sb3 and Sb4 have 3 S at 2.49 to 2.59 Å [SbS₃ trigonal pyramid]. S1, S2, S5 and S6 have 2 Sb at 2.49 to 2.59 Å (91 to 103° apart). S3 and S4 have 1 Hg at 2.40 Å and 1 Sb at 2.51 to 2.52 Å (Hg–S–Sb 107 to 108°). S7 and S8 have 1 S at 2.11 Å and 1 Sb at 2.57 to 2.58 Å (S–S–Sb 100 to 106°). The shortest Sb–Sb distance is 3.60 Å and Hg–Sb 3.95 Å.", "The strongest bonds, judged by their lengths, form layers, and the shortest contact between those is Sb–S at 3.98 Å.", "DFT ends in this structure both from the starting structure and from a learned potential's guess.", "Formation energy: −0.186 eV per atom, from solid Hg (space group R-3m), rhombohedral Sb (space group R-3m) and orthorhombic S₈ (space group Fddd).", "Magnetism: no moments survive from a start with parallel spins.", "Band gap (BLYP): 1.79 eV, indirect, from a point near k = (0.33, 0.27, 0) to Γ. The least direct gap is 1.94 eV, at a point near k = (0.51, 0.24, 0.08). Here k is in the reciprocal axes of the conventional cell."], "on_the_method": {"caveats": ["Its layers, chains or molecules are all but unbound in this functional, so its volume probably depends on where the relaxation stopped."]}}, "run_times": {"this_calculation": ["The learned potential PET-MAD, first guess at the structure, which DFT may not use (52 atoms): 16 s on 4 vCPUs (Intel Xeon).", "BLYP single point, 2 runs (52 atoms, 12 k-points, spin-polarised): 16 to 24 s each on 16 vCPUs.", "BLYP relaxation, 5 runs (52 atoms): from 12 s (12 k-points, 2 steps) to 72 s (12 k-points, 19 steps) on 16 vCPUs, summing to 2.9 min.", "BLYP single point with band energies, 4 runs (52 atoms, 12 k-points): from 18 s (bands at 15 k-points) to 1.8 min (bands at 41 k-points) on 16 vCPUs, summing to 3.2 min.", "Together these used 1.8 vCPU-hours."]}}